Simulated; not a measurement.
{"formula": "Sc4ZrPt5", "space_group": "P4/mmm", "property": "relaxed structure and formation energy", "method": {"name": "r²SCAN", "program": "our DFT code", "known_error": "On alloys and other crystals with few anions or none in our tests, it missed measured formation enthalpies by 0.05 eV per atom and volumes by 1.5% on average. Its competing phases and elements may have used any of our builds. Put on one zero, their energies agreed within 0.13 meV per atom in nine of ten, but about one magnetic run in fifty ended in another state."}, "notes": ["A learned potential took the relaxation's first steps, and DFT finished it. No distortion of lower symmetry was looked for, except any that an order of spins or orbitals brings, so the crystal may be unstable against one.", "The values with spin–orbit coupling rest on a further run, with no atom moved. All the others leave it out. In our tests on six compounds, our DFT code and VASP differed by 0.01 eV per atom on average in the coupling's effect on the formation energy.", "The hull is built from a list of measured and predicted phases of these elements, in the same method. Most of those were relaxed by a learned potential and then loosely by DFT, which in a few left the potential's cell as it was.", "In our tests the cohesive energies of 22 transition metals missed by 0.4 eV per atom on average, and a compound carries its elements' errors in proportion.", "The states at the Fermi level are averaged over about 0.1 eV.", "A label such as Sc1 counts that element's sites, in the structure's order.", "The formation energy is relative to hcp Sc (ferromagnetic in r²SCAN, unlike the real metal; the moments lower that metal by about 40 meV per Sc atom), ω-Zr (lower in r²SCAN than its usual form) and fcc Pt.", "Our list of phases has no other structure of this formula, so none was compared."], "values": {"formation_energy_eV_per_atom": -1.235, "energy_above_hull_meV_per_atom": 62, "cohesive_energy_eV_per_atom": 6.26, "band_gap_eV": 0.0, "states_at_fermi_level_per_eV_per_atom": 0.68, "unenhanced_sommerfeld_coefficient_mJ_per_K2_per_mol_of_atoms": 1.61, "density_g_per_cm3": 11.57, "volume_Å3_per_atom": 17.89, "magnetic_order": "none", "formation_energy_with_spin_orbit_eV_per_atom": -1.214, "band_gap_with_spin_orbit_eV": 0.0, "states_at_fermi_level_with_spin_orbit_per_eV_per_atom": 0.66, "dimensions_of_bonding": 3, "is_polar": false, "nearest_neighbours_Å": {"Sc–Pt": 2.83, "Zr–Pt": 2.89}, "neighbours": {"Sc1": "8 Pt at 2.85 Å, 5 Sc (1 at 3.27 and 4 at 3.28 Å) and 1 Zr at 3.39 Å", "Sc2": "8 Pt (4 at 2.83 and 4 at 2.84 Å) and 6 Sc (1 at 3.27 and 5 at 3.28 Å)", "Zr": "8 Pt at 2.89 Å, 4 Zr at 3.28 Å and 2 Sc at 3.39 Å", "Pt1": "8 Sc at 2.84 Å and 6 Pt (2 at 3.27 and 4 at 3.28 Å)", "Pt2": "4 Sc at 2.85 Å, 4 Zr at 2.89 Å and 5 Pt (4 at 3.28 and 1 at 3.31 Å)", "Pt3": "8 Sc (4 at 2.83 and 4 at 2.85 Å) and 6 Pt (1 at 3.27, 4 at 3.28 and 1 at 3.31 Å)"}, "lowest_mixture_of_other_formulas": [{"formula": "ScPt", "space_group": "Cmcm", "share_of_atoms": 0.8, "formation_energy_eV_per_atom": -1.32, "structure_is_from": "OQMD"}, {"formula": "ZrPt", "space_group": "Cmcm", "share_of_atoms": 0.2, "formation_energy_eV_per_atom": -1.207, "structure_is_from": "the Materials Project"}], "energy_above_that_mixture_meV_per_atom": 62}, "structure": {"cell": {"a": 3.282, "c": 16.603}, "sites": [["Sc", "2g", 0, 0, 0.2039], ["Sc", "2g", 0, 0, 0.4011], ["Zr", "1a", 0, 0, 0], ["Pt", "1d", 0.5, 0.5, 0.5], ["Pt", "2h", 0.5, 0.5, 0.104], ["Pt", "2h", 0.5, 0.5, 0.3032]], "relaxed_in": "r²SCAN", "before_relaxation": {"source": "a calculated one from the Alexandria database", "space_group": "P4/mmm", "cell": {"a": 3.24, "c": 17.22}, "sites": [["Sc", "2g", 0, 0, 0.2036], ["Sc", "2g", 0, 0, 0.401], ["Zr", "1a", 0, 0, 0], ["Pt", "1d", 0.5, 0.5, 0.5], ["Pt", "2h", 0.5, 0.5, 0.1069], ["Pt", "2h", 0.5, 0.5, 0.3028]]}}, "notes_on_the_results": {"notes": ["The ScPt in the mixture lies 15 meV per atom below a measured form, which is in space group Pm-3m (COD 1523662).", "No lower state came from starting with parallel or opposed spins. The first, coarse run had moments, which died in the relaxation."]}, "run_times": {"relaxation_and_ground_state": ["The learned potential PET-MAD, first guess at the structure, which DFT may not use (10 atoms): 15 s on 4 vCPUs (AMD EPYC).", "Our DFT code, r²SCAN single point, 6 runs (10 atoms): from 11 s (256 k-points, light settings) to 32 s (256 k-points, spin-polarised, light settings) on 4 vCPUs (AMD EPYC), summing to 2.1 min.", "Our DFT code, r²SCAN single point, 4 runs (20 atoms, 128 k-points, spin-polarised, light settings): 8 to 19 s each on 16 vCPUs (AMD EPYC), summing to 55 s.", "Our DFT code, r²SCAN relaxation, 2 runs (10 atoms, 256 k-points, spin-polarised, 4 steps): 16 to 18 s each on 16 vCPUs (AMD EPYC).", "Our DFT code, r²SCAN single point with band energies (10 atoms, 288 k-points, bands at 141 k-points): 10 s on 16 vCPUs (AMD EPYC).", "Our DFT code, r²SCAN single point with density of states (10 atoms, 98 k-points, 784-point k-mesh for the density of states): 20 s on 4 vCPUs (AMD EPYC).", "Our DFT code, r²SCAN+SOC single point with density of states (10 atoms, 98 k-points, 784-point k-mesh for the density of states): 19 s on 16 vCPUs (AMD EPYC).", "Together these used 42 vCPU-minutes."]}}